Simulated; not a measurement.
{"formula": "As2Te3", "space_group": "C2/m", "property": "a dopant's or impurity's charge states, levels and formation energy", "of": {"defect": "interstitial C"}, "series": ["Guests between the atoms in As2Te3 (C2/m)", "C between the atoms in different crystals"], "results": {"r²SCAN+rVV10": {"method": {"name": "r²SCAN+rVV10 supercell at one k-point, searched from several starting structures in PBEsol, corrected for its size, and set against HSE06's band edges, with the energies of the states that are stable or nearly so from a larger supercell of 100 atoms at four k-points", "program": "VASP 6.6.1 for the supercells and the alignment of the band edges, and our DFT code for the host's permittivities, gap in HSE06 and competing phases, with our own scripts for the search, the relaxations and the size correction", "known_error": "As it's run here, against 10 measured levels of interstitials (all in Si or Ge), this method was 0.08 eV off on average, or 7% of the gap (18% at worst), where guessing mid-gap is 27% off. Any that it didn't find in the gap (2) count as at its edge. That passed our mark. For impurities of all sorts it missed our pass mark in Ge, since it lacked over a fifth of the levels and it often mistook the change from one guest to another: 29 levels were 24% of the gap off on average, and mostly too high. The tests of the method as it's run here weren't blind: the calculation, and our rules for which values count, were refined after results on those cases had been seen, though nothing was fitted to them. Formation energies were checked only for 8 interstitial 3d metals in Si, and were 0.43 eV (16%) from measured ones on average, and mostly too low.", "formation_energies": "They are VASP's, all raised by 0.01 eV, which is our DFT code's difference from it on single points at a charge of +1, each with its own elements. That is because VASP's PAW files here are lighter."}, "values": {"host_band_gap_in_HSE06_eV": 0.76, "stable_charges": null, "transition_levels": [{"charges": "+2/+1", "above_valence_band_eV": 0.34, "below_conduction_band_eV": 0.42}, {"charges": "+1/0", "above_valence_band_eV": null, "below_conduction_band_eV": null}, {"charges": "0/-2", "above_valence_band_eV": null, "below_conduction_band_eV": null}], "formation_energy_with_fermi_level_at_valence_band_top_eV": {"+2": 2.75, "+1": 3.1, "0": null, "-1": 3.96, "-2": 4.32}, "formation_energy_with_fermi_level_in_mid_gap_eV": null, "growth_for_these_energies": {"favours_the_defect": "most", "chemical_potentials_from_elements_at_0_K_eV": {"C": 0.0}, "in_equilibrium_with": ["elemental C"]}, "unpaired_electrons": {"+2": 0, "+1": 1, "0": 0, "-2": 0}}, "bader_charges": {"method": "Bader's partition of r²SCAN+rVV10's density in our DFT code, on VASP's structures and spins, in units of e. They are usually much smaller than formal charges.", "by_the_cell's_charge": {"+4": {"guest": -1.01, "nearest_neighbours": [{"element": "As", "count": 1, "mean_charge": 0.38, "in_the_perfect_crystal": 0.22}, {"element": "Te", "count": 3, "mean_charge": 0.31, "in_the_perfect_crystal": -0.13}]}, "+2": {"guest": -1.02, "nearest_neighbours": [{"element": "As", "count": 1, "mean_charge": 0.4, "in_the_perfect_crystal": 0.22}, {"element": "Te", "count": 3, "mean_charge": 0.26, "in_the_perfect_crystal": -0.13}]}, "+1": {"guest": -1.08, "nearest_neighbours": [{"element": "As", "count": 1, "mean_charge": 0.47, "in_the_perfect_crystal": 0.07}, {"element": "Te", "count": 2, "mean_charge": 0.31, "in_the_perfect_crystal": -0.08}]}, "−2": {"guest": -1.15, "nearest_neighbours": [{"element": "As", "count": 3, "mean_charge": 0.41, "in_the_perfect_crystal": 0.17}, {"element": "Te", "count": 1, "mean_charge": 0.17, "in_the_perfect_crystal": -0.11}]}}}, "second_code": {"method": "Our DFT code repeated the stable states in r²SCAN+rVV10 as single points on VASP's structures and spins, with its own PAW files and its own energies of the elements. It then searched each for a lower electronic state, with the spin free and the atoms held. The structures, the band edges, any change in a larger supercell and any hydrogen-like estimate are taken from the first calculation, so those aren't checked.", "levels_above_valence_band": {"(+2/+1)": {"VASP_eV": 0.34, "dft_eV": 0.37, "difference_as_percent_of_the_gap": 3.7}}, "search_by_charge": {"+4": "It found no state more than 0.05 eV lower.", "+2": "It found no state more than 0.05 eV lower.", "+1": "It found no state more than 0.05 eV lower.", "−2": "It found no state more than 0.05 eV lower."}}}, "HSE06": {"method": {"name": "HSE06 supercell at one k-point, with the atoms relaxed from where r²SCAN+rVV10 left them after a search in PBEsol, and corrected for its size, with r²SCAN+rVV10's changes of energy in a larger supercell of 100 atoms at four k-points", "program": "Our DFT code, after the semilocal runs in VASP 6.6.1, with our own scripts for the search, the relaxations and the size correction", "known_error": "As it's run here, against 9 measured levels of interstitials (all in Si or Ge), this method was 0.13 eV off on average, or 12% of the gap (28% at worst), where guessing mid-gap is 26% off. Any that it didn't find in the gap (2) count as at its edge. That missed our pass mark, since it lacked over a fifth of the levels. It gave no value for 1 more. For impurities of all sorts it missed our pass mark in Ge, since it lacked over a fifth of the levels and it often mistook the change from one guest to another: 30 levels were 24% of the gap off on average, and mostly too high. The tests of the method as it's run here weren't blind: the calculation, and our rules for which values count, were refined after results on those cases had been seen, though nothing was fitted to them."}, "values": {"host_band_gap_eV": 0.73, "stable_charges": null, "transition_levels": [{"charges": "+4/+2", "above_valence_band_eV": null, "below_conduction_band_eV": null}, {"charges": "+2/-2", "above_valence_band_eV": null, "below_conduction_band_eV": null}]}}, "DD-RSH-CAM": {"method": {"name": "DD-RSH-CAM supercell at one k-point, with the atoms relaxed from where r²SCAN+rVV10 left them after a search in PBEsol, and corrected for its size, with r²SCAN+rVV10's changes of energy in a larger supercell of 100 atoms at four k-points", "program": "Our DFT code, after the semilocal runs in VASP 6.6.1, with our own scripts for the search, the relaxations and the size correction", "known_error": "As it's run here, against 9 measured levels of interstitials (all in Si or Ge), this method was 0.23 eV off on average, or 20% of the gap (54% at worst), and mostly too high, where guessing mid-gap is 26% off. Any that it didn't find in the gap (2) count as at its edge. That missed our pass mark, since it lacked over a fifth of the levels. It gave no value for 1 more. For impurities of all sorts it missed our pass mark in Ge, since it lacked over a fifth of the levels and it often mistook the change from one guest to another: 30 levels were 23% of the gap off on average, and mostly too high. The tests of the method as it's run here weren't blind: the calculation, and our rules for which values count, were refined after results on those cases had been seen, though nothing was fitted to them."}, "values": {"host_band_gap_eV": 0.61, "stable_charges": null, "transition_levels": [{"charges": "+2/+1", "above_valence_band_eV": 0.25, "below_conduction_band_eV": 0.36}, {"charges": "+1/-2", "above_valence_band_eV": null, "below_conduction_band_eV": null}]}}}, "explaining_quantities": {"about": "These are for the first supercell, and the charges that came out stable, except those whose energy is only an estimate. Each functional relaxes from the last one's structure, and stops once it's predicted to gain under 8 meV more (16 in r²SCAN, after its first step), so distances may be a few hundredths of an Å off its own minimum, or still the last one's. One k-point can split bonds that should be equal, by as much as 6% for a soft centre in a narrow gap, and so a splitting of that size doesn't show a real distortion. A guest's move off its site may be false too. Orbitals are Kohn–Sham ones at the supercell's one k-point, which misses the band edges, and count from that functional's own valence-band top with no correction for the cell's charge, so they aren't transition levels. The nearest atoms needn't all be bonded.", "host_band_edges_on_r²SCAN+rVV10's_structure_with_the_mean_potentials_aligned": {"r²SCAN+rVV10": {"valence_band_top_eV": 0.0, "conduction_band_bottom_eV": 0.52}, "HSE06": {"valence_band_top_eV": -0.15, "conduction_band_bottom_eV": 0.61}}, "host_static_permittivity_in_r²SCAN_principal_values": [21.2, 119.8, 139.8], "r²SCAN+rVV10": {"moments_and_shares": "within VASP's atomic spheres", "by_charge": {"+4": {"is_settled": false, "nearest_atoms_Å": {"Te": [2.19, 2.21, 2.22]}, "largest_move_of_a_host_atom_Å": 1.1, "the_cell's_moment_μB": 0, "highest_filled_orbital": {"eV": -0.19, "percent_on_the_guest": 0}, "lowest_empty_orbital": {"eV": 0.44, "percent_on_the_guest": 2}}, "+2": {"is_settled": false, "nearest_atoms_Å": {"Te": [2.21, 2.21, 2.28]}, "largest_move_of_a_host_atom_Å": 1.14, "the_cell's_moment_μB": 0, "highest_filled_orbital": {"eV": -0.15, "percent_on_the_guest": 2}, "lowest_empty_orbital": {"eV": 0.71, "percent_on_the_guest": 1}}, "+1": {"is_settled": false, "nearest_atoms_Å": {"Te": [2.07, 2.13, 3.2]}, "largest_move_of_a_host_atom_Å": 0.98, "the_cell's_moment_μB": 1, "moment_on_the_guest_μB": 0.21, "highest_filled_orbital": {"eV": 0.09, "percent_on_the_guest": 13}, "lowest_empty_orbital": {"eV": 0.44, "percent_on_the_guest": 13}}, "-2": {"is_settled": false, "nearest_atoms_Å": {"As": [2.09, 2.1], "Te": [2.15]}, "largest_move_of_a_host_atom_Å": 1.24, "the_cell's_moment_μB": 0, "highest_filled_orbital": {"eV": -0.05, "percent_on_the_guest": 3}, "lowest_empty_orbital": {"eV": 0.67, "percent_on_the_guest": 0}}}}, "HSE06": {"moments_and_shares": "Hirshfeld's and Voronoi's, in our DFT code", "by_charge": {"+4": {"is_settled": false, "nearest_atoms_Å": {"Te": [2.17, 2.19, 2.2]}, "largest_move_of_a_host_atom_Å": 1.09, "the_cell's_moment_μB": 0, "highest_filled_orbital": {"eV": -0.23, "percent_on_the_guest": 1}, "lowest_empty_orbital": {"eV": 0.79, "percent_on_the_guest": 2}}, "+2": {"is_settled": false, "nearest_atoms_Å": {"Te": [2.18, 2.19, 2.25]}, "largest_move_of_a_host_atom_Å": 1.14, "the_cell's_moment_μB": 0, "highest_filled_orbital": {"eV": -0.18, "percent_on_the_guest": 2}, "lowest_empty_orbital": {"eV": 1.05, "percent_on_the_guest": 1}}, "-2": {"is_settled": false, "nearest_atoms_Å": {"As": [2.08, 2.09], "Te": [2.12]}, "largest_move_of_a_host_atom_Å": 1.25, "the_cell's_moment_μB": 0, "highest_filled_orbital": {"eV": -0.09, "percent_on_the_guest": 3}, "lowest_empty_orbital": {"eV": 0.95, "percent_on_the_guest": 0}}}}, "DD-RSH-CAM": {"moments_and_shares": "Hirshfeld's and Voronoi's, in our DFT code", "by_charge": {"+2": {"is_settled": false, "nearest_atoms_Å": {"Te": [2.19, 2.2, 2.26]}, "largest_move_of_a_host_atom_Å": 1.13, "the_cell's_moment_μB": 0, "highest_filled_orbital": {"eV": -0.18, "percent_on_the_guest": 2}, "lowest_empty_orbital": {"eV": 0.86, "percent_on_the_guest": 2}}, "+1": {"is_settled": false, "nearest_atoms_Å": {"As": [3.21], "Te": [2.07, 2.09]}, "largest_move_of_a_host_atom_Å": 0.99, "the_cell's_moment_μB": 1, "moment_on_the_guest_μB": 0.33, "highest_filled_orbital": {"eV": 0.08, "percent_on_the_guest": 13}, "lowest_empty_orbital": {"eV": 0.61, "percent_on_the_guest": 16}}, "-2": {"is_settled": false, "nearest_atoms_Å": {"As": [2.08, 2.09], "Te": [2.13]}, "largest_move_of_a_host_atom_Å": 1.25, "the_cell's_moment_μB": 0, "highest_filled_orbital": {"eV": -0.08, "percent_on_the_guest": 3}, "lowest_empty_orbital": {"eV": 0.82, "percent_on_the_guest": 0}}}}}, "structure": {"host": {"relaxed_in": "r²SCAN+rVV10", "relaxed_by": "our DFT code", "cell": {"a": 14.613, "b": 4.022, "c": 9.989, "beta": 94.73}, "sites": [["As", "4i", 0.1175, 0, 0.4386], ["As", "4i", 0.2951, 0, 0.8586], ["Te", "4i", 0.1283, 0, 0.9679], ["Te", "4i", 0.2785, 0, 0.3361], ["Te", "4i", 0.4653, 0, 0.7121]], "starting_structure": "a measured one from the Crystallography Open Database"}, "defect_in_r²SCAN+rVV10": {"supercell_vectors_Å": [[-0.856, 0.0, 9.952], [7.307, -10.054, 0.024], [7.307, 10.054, 0.024]], "the_16_nearest_atoms_from_the_guest_by_charge_Å": {"+4, not settled": [["As", 1.04, 1.59, -0.48], ["Te", 1.09, -1.12, 1.54], ["Te", -1.91, 0.83, 0.72], ["Te", -0.38, -1.07, -1.91], ["As", -1.36, -1.27, 2.73], ["As", 0.23, -3.38, -0.08], ["Te", -0.59, 2.91, -2.14], ["Te", 3.18, 0.74, -1.66], ["Te", 1.49, 2.98, 1.72], ["As", 2.08, -1.36, -2.84], ["As", -1.12, 2.77, 2.62], ["Te", -2.3, -3.26, 0.87], ["Te", -4.29, -1.04, -1.4], ["Te", 3.07, -3.25, -1.27], ["Te", -0.55, 0.8, 4.6], ["As", 1.69, 3.4, -3.43]], "+2, not settled": [["As", 0.84, 1.65, -0.62], ["Te", -1.94, 0.78, 0.69], ["Te", -0.42, -1.07, -1.89], ["Te", 1.15, -1.17, 1.59], ["As", -1.38, -1.35, 2.69], ["As", 0.26, -3.39, -0.03], ["Te", 3.14, 0.78, -1.58], ["Te", 1.37, 2.92, 1.65], ["As", 2.09, -1.31, -2.77], ["As", -1.17, 2.67, 2.6], ["Te", -2.31, -3.24, 0.86], ["Te", -1.16, 3.08, -2.46], ["Te", 3.03, -3.29, -1.23], ["Te", -0.56, 0.79, 4.59], ["Te", -4.37, -1.13, -1.36], ["As", 1.32, 3.3, -3.54]], "+1, not settled": [["As", -1.03, 1.18, 1.05], ["Te", 1.92, 0.48, -0.62], ["Te", -1.34, -1.31, -1.0], ["Te", 0.89, -1.46, 2.71], ["As", 1.12, -1.53, -2.59], ["Te", -1.77, 2.86, -0.95], ["As", -0.55, -3.55, 0.35], ["Te", 0.71, 2.61, 2.59], ["As", 0.98, 2.66, -2.46], ["Te", 1.89, -3.47, -0.55], ["As", 3.34, -1.37, 1.79], ["Te", 0.04, 0.56, -4.19], ["As", -3.88, 0.63, 1.93], ["As", 3.26, 2.57, 1.68], ["Te", -2.88, -1.44, 3.35], ["As", -0.65, 4.86, 0.37]], "-2, not settled": [["As", -1.45, 0.0, 1.3], ["As", -0.17, -1.71, -1.18], ["As", -0.16, 1.72, -1.19], ["Te", 1.95, -0.01, 0.9], ["Te", -1.07, 0.0, -3.23], ["Te", -2.86, 1.98, 0.01], ["Te", -2.84, -2.01, 0.08], ["Te", 2.41, 1.9, -2.14], ["Te", 2.4, -1.91, -2.15], ["Te", 0.67, 3.82, 0.73], ["Te", 0.73, -3.84, 0.71], ["As", 2.41, -1.99, 3.03], ["Te", -0.06, 1.95, 3.9], ["As", 2.43, 1.97, 3.05], ["As", 1.52, 0.0, -4.1], ["Te", -0.08, -1.96, 3.91]]}}}, "notes": {"on all the methods": ["Charges from +4 to −2 were calculated, in a supercell of 50 atoms whose images lie 10.0 Å apart. There, at one mean-value k-point, away from Γ, VASP relaxed 184 defect structures with PBEsol, and then, with r²SCAN+rVV10, the best at each charge that the defect held. A relaxation stops, often at its first step in the second functional, once it is predicted to gain under 4 meV more in the first or 8 meV in the second (16 after its first step), and that gain is counted. One that runs out of steps may have up to 50 meV left. The size correction (after Kumagai and Oba) uses a static permittivity of 21 to 140 by axis. Of the structures in PBEsol, 84 began from random places, at charges of +4, +3, +2, +1, 0, −1 and −2, and 33 of these came to no usable end. Where PBEsol left other forms near the best there, the lowest few were relaxed in r²SCAN+rVV10 too. Last, 17 in PBEsol began from the best structure of a nearby charge, which led to a lower state at a charge of +2. That stage, with its finds carried to nearby charges, lowered the first supercell's own state by 0.52 eV at +2, 0.08 eV at −1 and 0.18 eV at −2. Since the first supercell's size can decide between close structures, nine more of them, at charges of +4, +2, +1, −1 and −2, were relaxed in r²SCAN+rVV10 in a larger one too. No clearly lower state came of that.", "Only its likeliest places and some random ones were calculated, so a lower one may have been missed.", "A guest that takes a host atom's site, and leaves that atom between the others, can count as this defect too, but the search often misses such forms. The values aren't compared with those of the two as separate defects, which may cost less.", "Only the nearest neighbours are listed, so longer bonds may be left out.", "Every value leaves out spin–orbit coupling, which in r²SCAN+rVV10 narrows the host's gap by 0.14 eV (26%).", "The host was relaxed with its symmetry kept. On a coarser k-mesh that both codes took, VASP's gap with the supercell's PAW files differs from our DFT code's in HSE06 by −0.042 eV (−5.5%), and in DD-RSH-CAM by −0.019 eV (−3.1%). The conduction-band bottom is set by our DFT code's gap, so depths below it from VASP's cells would change by as much against VASP's own.", "DD-RSH-CAM's share of exact exchange comes from the electronic permittivity in r²SCAN, and wasn't made self-consistent. Fitted to the screening in the random-phase approximation on r²SCAN's bands, its inverse range is 1.20 Å⁻¹.", "The search can still miss a lower structure. In 91 settled defects of a random sample, twelve further random starting structures at each charge that they held lowered the least energy at some Fermi level by over 0.1 eV in 11, in r²SCAN's first supercell. The median of those falls was 0.4 eV (17% of the gap), and the largest 1.9 eV. Counting unstable charges too, 27 of 424 states fell by over 0.1 eV. This record's values include no such further random structures.", "At a charge of −1 and −2, the search's last stage replaced its earlier state, for a gain of under 0.5 eV. That earlier state could still be the lower in a larger supercell or a hybrid.", "To scale any error here, 0.1 eV is 13% of this crystal's gap in HSE06. The tests and other runs of ours that the methods' notes cite mostly used earlier builds of the programs."], "on r²SCAN+rVV10": ["Aligned by the mean electrostatic potential, HSE06's valence-band top lies 0.15 eV below r²SCAN+rVV10's, and its conduction-band bottom 0.09 eV above r²SCAN+rVV10's, whose gap is 0.52 eV with the supercell's settings. Unless it is said below, a deep level stays put while those edges move, so its depth changes by that edge's shift.", "With r²SCAN+rVV10, VASP also relaxed the states that are stable or nearly so in a larger supercell, of 100 atoms whose images lie 14.6 Å apart, and corrected them likewise. That changed their energies by +0.58 eV at +4, +0.54 eV at +3, +0.56 eV at +2, +0.03 eV at +1, +0.40 eV at 0, +0.42 eV at −1 and +0.54 eV at −2. In that cell they and the perfect crystal were last relaxed with four k-points in place of one, which by itself changed their energies by up to 0.07 eV, except that a state with a trapped or a widely spread carrier kept one, and takes that change from a state without it. The results include those changes, while the structures and the relaxation that follows a capture are the first cell's. Any other charge takes the change of the nearest one that was repeated. Counting from the valence-band top, the first cell alone gave (+4/+2) at 0.08 eV; (+2/−2) at 0.40 eV. Not all of that is settled. A still larger cell might move (+2/+1), (+1/−2) and the formation energy by up to as much again, either way.", "At a charge of 0 it or the atoms near it can rearrange, but the best such structure that was found misses being stable by 0.20 eV where it comes nearest: it has 2 As at 2.07 Å and 2 Te at 2.13 to 2.23 Å.", "At a charge of −1 the defect can capture an electron from the conduction-band bottom, which frees 0.41 eV. The atoms then move, by 8.4 amu^½ Å in mass-weighted distance, and give 0.26 eV to phonons. Of that relaxation, 0.05 eV is the correction for the cell's size, mostly for the ions' polarisation beyond it. The motion and its forces are only those within the cell. By the forces that set off that motion, the phonons' mean energy is 20 meV. Any error in HSE06's gap passes into these energies. This capture is at the level (−1/−2), 0.36 eV above the valence-band top and 0.41 eV below the conduction-band bottom. That isn't among the levels above, since the state at a charge of −1 misses being stable by 0.05 eV where it comes nearest. In that state, with one unpaired electron and 56% of the atoms' spin on three Te, it has 3 As at 2.00 to 2.10 Å and 1 Te at 2.11 Å, and one Te atom has moved 1.2 Å away from it, and two Te have formed a bond of 3.30 Å. In our tests of an earlier version of this method in GaN, emission peaks were 0.15 to 0.9 eV too low, or 4 to 26% of its gap. In r²SCAN+rVV10 a larger supercell with four k-points makes the relaxation energy 62% lower. If the defect's level is nearly degenerate, those four can hide a real Jahn–Teller distortion, and that cell's value may itself be too low. Neither cell's value is known to be right. This capture's own is the first cell's, so it and the distance, Huang–Rhys factor, barrier and emission that go with it can't be trusted. The zero-phonon line doesn't depend on it.", "At a charge of +4, +2, +1, 0, −1 and −2 at least one starting structure didn't settle, or moved atoms too far out for this cell, and is left out.", "At a charge of +4, but for the move of the valence-band top to HSE06's, holes are bound hardly more deeply than in the perfect crystal, if at all, and may lie on the host. So that charge isn't counted. The closed shell at a charge of 0 came out unstable beside a stable open one, from whose structure it may not have been started. So a lower form or spin of it may have been missed, and its energy and levels aren't settled. That charge may be the lowest in mid-gap, so the energy there isn't settled. Whether a charge more positive than +2 is stable isn't known, since that turns on an energy that this method can't give.", "These numbers aren't settled, and are only for information. The charges that came out stable are +4, +2, +1 and −2. With the Fermi level at the valence-band top, the formation energy came out at 2.62 eV at a charge of +4, 2.88 eV at +3 and 3.70 eV at 0. Counted from the valence-band top, the runs put the level (+4/+2) at 0.07 eV and the level (+1/−2) at 0.41 eV. In mid-gap the formation energy came out at 3.48 eV.", "The chemical potentials rest on energies at 0 K in r²SCAN+rVV10, by our DFT code, of the elements, the host and any competing phases, each relaxed within its symmetry and searched for lower magnetic states in small cells. Those phases were picked from lists of known and predicted crystals by earlier calculations and learned potentials' estimates, so one may have been missed. Unmeasured cells that seem to be only the host with a little of the guest weren't counted."], "on HSE06": ["Our DFT code then relaxed the perfect cell and seven of the defect's structures in HSE06, on the same lattice but without dispersion forces. The perfect cell's atoms moved by up to 0.03 Å, which gained 0.08 eV, and the defect's structures were given the same moves beforehand. The valence-band top and the gap of 0.73 eV are HSE06's by our DFT code for the crystal's own cell, whose atoms were relaxed likewise, but on a k-mesh and with its symmetry kept. That narrowed the gap by 0.03 eV.", "The study in r²SCAN has these doubts. At a charge of +4, but for the move of the valence-band top to HSE06's, holes are bound hardly more deeply than in the perfect crystal, if at all, and may lie on the host. So that charge isn't counted. The closed shell at a charge of 0 came out unstable beside a stable open one, from whose structure it may not have been started. So a lower form or spin of it may have been missed, and its energy and levels aren't settled. That charge may be the lowest in mid-gap, so the energy there isn't settled. Whether a charge more positive than +2 is stable isn't known, since that turns on an energy that this method can't give. The hybrid started only from its structures, so a level beside a charge of +4 and 0 isn't settled here either.", "At each structure's end our DFT code searched for a lower electronic state, with the net spin free. The atoms were held in that search, so it can miss a state that is lower only once they have moved. For the states that count it found none more than 0.03 eV lower.", "With r²SCAN+rVV10, VASP also relaxed the states that are stable or nearly so in a larger supercell, of 100 atoms whose images lie 14.6 Å apart, and corrected them likewise. That changed their energies by +0.58 eV at +4, +0.54 eV at +3, +0.56 eV at +2, +0.03 eV at +1, +0.40 eV at 0, +0.42 eV at −1 and +0.54 eV at −2. In that cell they and the perfect crystal were last relaxed with four k-points in place of one, which by itself changed their energies by up to 0.07 eV, except that a state with a trapped or a widely spread carrier kept one, and takes that change from a state without it. HSE06 wasn't run in that cell, and its energies at those charges are given the same changes. A still larger cell might move a level by up to as much again, either way. Any other charge takes the change of the nearest one that was repeated.", "As the Fermi level rises through the gap, the defect's charge seems to go from +4 to +2, then −2. (+4/+2) isn't settled, and came out 0.04 eV above the valence-band top and 0.69 eV below the conduction-band bottom. It takes more than one electron at once, and there the charge +3 lies at most 0.04 eV higher (which is what a free hole adds to the charge of +2), so the size of any negative U isn't known. (+2/−2) isn't settled, and came out 0.44 eV above the valence-band top and 0.29 eV below the conduction-band bottom. It takes more than one electron at once (negative U), and there the charge +1 lies 0.08 eV higher, 0 lies 0.12 eV higher and −1 lies 0.14 eV higher.", "Counting from the valence-band top, the study from r²SCAN+rVV10's energies, in HSE06's gap of 0.76 eV on r²SCAN's structure, has (+4/+2) at 0.07 eV; (+2/+1) at 0.34 eV; (+1/−2) at 0.41 eV. Not all of that study's levels are settled.", "At a charge of 0 it can rearrange, but the best such structure that was found misses being stable by 0.12 eV where it comes nearest: it has 2 As at 2.02 Å and 2 Te at 2.12 to 2.22 Å.", "In HSE06 some of the charge is in a band at a charge of +3, so that state is left out.", "The defect's own relaxation in HSE06 gained 0.04 eV at +4, 0.06 eV at +2, 0.09 eV at +1, 0.11 eV at 0, 0.04 eV at −1 and 0.05 eV at −2.", "The following capture's numbers are only for information, and aren't settled, since one of its two states isn't counted as stable. At a charge of −1 the defect can capture an electron from the conduction-band bottom, which frees 0.43 eV. The atoms then move, by 8.7 amu^½ Å in mass-weighted distance, and give 0.27 eV to phonons, so the emission peaks at 0.16 eV. Of that relaxation, 0.05 eV is the correction for the cell's size, mostly for the ions' polarisation beyond it. The motion and its forces are only those within the cell. By the forces that set off that motion, the phonons' mean energy is 20 meV, and so the Huang–Rhys factor is 13. That makes the band 0.17 eV wide at half its height in the cold, and 0.28 eV at 300 K. The two states' parabolas cross 0.02 eV up, which is the classical barrier to capture without light. Any error in HSE06's gap passes into these energies. This capture is at the level (−1/−2), 0.30 eV above the valence-band top and 0.43 eV below the conduction-band bottom. That isn't among the levels above, since the state at a charge of −1 misses being stable by 0.14 eV where it comes nearest. In that state, with one unpaired electron and 55% of the atoms' spin on three Te, it has 3 As at 1.98 to 2.09 Å and 1 Te at 2.11 Å, and one Te atom has moved 1.2 Å away from it, and two Te have formed a bond of 3.30 Å.", "At a charge of +4, +2, +1, 0, −1 and −2 at least one starting structure didn't settle, or moved atoms too far out for this cell, and is left out. That near the valence-band top, and at so high a charge, (+4/+2) may not lie in the gap at all, given the error of the correction for the cell's size. That near the conduction-band bottom, and at so high a charge, (+2/−2) may not lie in the gap at all, given the error of the correction for the cell's size."], "on DD-RSH-CAM": ["Our DFT code then relaxed the perfect cell and seven of the defect's structures in DD-RSH-CAM, on the same lattice but without dispersion forces. The perfect cell's atoms moved by up to 0.02 Å, which gained 0.02 eV, and the defect's structures were given the same moves beforehand. The valence-band top and the gap of 0.60 eV are DD-RSH-CAM's by our DFT code for the crystal's own cell, whose atoms were relaxed likewise, but on a k-mesh and with its symmetry kept. That hardly changed the gap. DD-RSH-CAM's share of exact exchange falls from 100% at short range to 3% at long range, which is the inverse of the crystal's electronic permittivity, and is half way between at 0.4 Å.", "The study in r²SCAN has these doubts. At a charge of +4, but for the move of the valence-band top to HSE06's, holes are bound hardly more deeply than in the perfect crystal, if at all, and may lie on the host. So that charge isn't counted. The closed shell at a charge of 0 came out unstable beside a stable open one, from whose structure it may not have been started. So a lower form or spin of it may have been missed, and its energy and levels aren't settled. That charge may be the lowest in mid-gap, so the energy there isn't settled. Whether a charge more positive than +2 is stable isn't known, since that turns on an energy that this method can't give. The hybrid started only from its structures, so a level beside a charge of +4 and 0 isn't settled here either.", "At each structure's end our DFT code searched for a lower electronic state, with the net spin free. The atoms were held in that search, so it can miss a state that is lower only once they have moved. For the states that count it found none more than 0.03 eV lower.", "With r²SCAN+rVV10, VASP also relaxed the states that are stable or nearly so in a larger supercell, of 100 atoms whose images lie 14.6 Å apart, and corrected them likewise. That changed their energies by +0.58 eV at +4, +0.54 eV at +3, +0.56 eV at +2, +0.03 eV at +1, +0.40 eV at 0, +0.42 eV at −1 and +0.54 eV at −2. In that cell they and the perfect crystal were last relaxed with four k-points in place of one, which by itself changed their energies by up to 0.07 eV, except that a state with a trapped or a widely spread carrier kept one, and takes that change from a state without it. DD-RSH-CAM wasn't run in that cell, and its energies at those charges are given the same changes. A still larger cell might move a level by up to as much again, either way. Any other charge takes the change of the nearest one that was repeated.", "As the Fermi level rises through the gap, the defect's charge seems to go from +2 to +1, then −2. (+2/+1) lies 0.25 eV above the valence-band top and 0.36 eV below the conduction-band bottom. (+1/−2) isn't settled, and came out 0.31 eV above the valence-band top and 0.30 eV below the conduction-band bottom. It takes more than one electron at once (negative U), and there the charge 0 lies 0.14 eV higher and −1 lies 0.08 eV higher.", "Counting from the valence-band top, the study from r²SCAN+rVV10's energies, in HSE06's gap of 0.8 eV, has (+4/+2) at 0.07 eV; (+2/+1) at 0.34 eV; (+1/−2) at 0.41 eV. That puts (+4/+2) 0.69 eV, (+2/+1) 0.42 eV and (+1/−2) 0.35 eV below HSE06's conduction-band bottom. Not all of that study's levels are settled.", "At a charge of +1, with one unpaired electron and 32% of the atoms' spin on one C, it has 1 As at 1.90 Å and 2 Te at 2.07 to 2.09 Å, and one As atom has moved 1.0 Å away from it.", "The defect's own relaxation in DD-RSH-CAM gained 0.03 eV at +4, 0.02 eV at +3, 0.03 eV at +2, 0.09 eV at +1, 0.03 eV at 0, 0.03 eV at −1 and 0.03 eV at −2.", "At a charge of +2 the defect can capture an electron from the conduction-band bottom, which frees 0.36 eV. Its luminescence isn't settled, since with the atoms held the charge of +1 didn't stay on the defect, so these numbers are only for information. The atoms then rearrange, by 30.1 amu^½ Å in mass-weighted distance, and give 0.01 eV to phonons, so the emission peaks at 0.35 eV. An atom moves by 1.5 Å or more, even to the nearest copy of the final structure. They relax too little within the cell for the phonons' energy to be told from noise, but by a classical estimate the band is 0.05 eV wide at half its height at 300 K. The two states' parabolas cross 3.0 eV up, which is the classical barrier to capture without light. Any error in DD-RSH-CAM's gap passes into these energies.", "At a charge of +4, +2, +1, 0, −1 and −2 at least one starting structure didn't settle, or moved atoms too far out for this cell, and is left out. That near the valence-band top, and at so high a charge, (+2/+1) may not lie in the gap at all, given the error of the correction for the cell's size. That near the conduction-band bottom, and at so high a charge, (+1/−2) may not lie in the gap at all, given the error of the correction for the cell's size."]}, "run_times": ["HSE06 single point, with a search for lower states, in our DFT code, 2 runs (50 to 51 atoms): 259 to 339 s each on 8 vCPUs (AMD EPYC, Intel Xeon).", "HSE06 relaxation, with a search for lower states, in our DFT code, 9 runs (50 to 51 atoms): 575 to 1,508 s each on 8 vCPUs (AMD EPYC, Intel Xeon).", "HSE06 band edges of the host in our DFT code, 2 runs (10 atoms): 55 to 85 s each on 16 vCPUs (AMD EPYC, Intel Xeon).", "HSE06 relaxation of the host's own cell in our DFT code (10 atoms): 131 s on 8 vCPUs (Intel Xeon).", "DD-RSH-CAM single point, with a search for lower states, in our DFT code, 2 runs (50 to 51 atoms): 859 to 1,136 s each on 8 vCPUs (Intel Xeon).", "DD-RSH-CAM relaxation, with a search for lower states, in our DFT code, 9 runs (50 to 51 atoms): 324 to 3,023 s each on 8 vCPUs (AMD EPYC, Intel Xeon).", "DD-RSH-CAM band edges of the host in our DFT code, 2 runs (10 atoms): 92 to 96 s each on 16 vCPUs (Intel Xeon).", "DD-RSH-CAM relaxation of the host's own cell in our DFT code (10 atoms): 118 s on 8 vCPUs (Intel Xeon).", "HSE06 single point of a reference in our DFT code (4 atoms): 16 s on 8 vCPUs (AMD EPYC).", "r²SCAN+rVV10 single point, with a search for lower states, in our DFT code, 5 runs (50 to 51 atoms): 51 to 163 s each on 8 vCPUs (AMD EPYC, Intel Xeon).", "r²SCAN+rVV10 single point of a reference in our DFT code (4 atoms): 4 s on 8 vCPUs (AMD EPYC)."]}